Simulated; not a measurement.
{"material": "amorphous Zn₆₁Ga₂₃In₁₆ oxide", "family": "amorphous oxide semiconductors", "design": {"base": "Zn", "second": "In", "second_percent": 16, "third": "Ga", "third_percent": 23, "fourth": null, "fourth_percent": 0}, "nominal_atomic_percent": {"Ga": 10.48, "In": 7.29, "O": 54.44, "Zn": 27.79}, "method": "One cell of this glass, which learned potentials quenched from the melt and DFT then relaxed. One cell's values scatter about the glass's. Springs kept the hot anions from pairing. So fast a quench leaves more disorder than a real glass has, and the composition may really crystallise or unmix. VASP then calculated the cells in r²SCAN+rVV10 at one k-point, without spin. A cell counts as relaxed if no force is over 0.15 eV/Å. A learned potential proposes how the ions follow a strain or a field, and directions in which it slides are pinned. That can leave one cell's modulus a fifth too high. The moduli are Voigt's averages, an upper bound. Neighbours are counted within 1.32 times the cation's usual distance to its three nearest anions, and their means are over the cations. The mean bond length averages each kind of bond's median. The formation energy is from the elements' crystals and molecules, whose runs had their own cutoff and k-meshes, with no correction. The electrons' responses are plain r²SCAN's. ε∞ is from our DFT code, by perturbation theory on a 3×3×3 mesh, with the cells as VASP had relaxed them. The ions' part of κ is VASP's, with Born charges from a finite field at one k-point. The spectrum is VASP's, of independent electrons on a 3×3×3 mesh, with the empty bands raised by HSE06's shift. Tauc's line is fitted where α is 30,000 to 200,000 per cm, and no gap is given where it ends well below the cells' lowest transitions. The index is at 633 nm, from our DFT code's ε∞, with that spectrum's dispersion.", "check_against_measurements": {"summary": "Against measurements on dense films and bulk glasses of oxides and oxynitrides, this method's mean error, and its root-mean-square error in a change, were: density 1% low and 5% (45 cases); Young's modulus 18% low and 21% (29 cases); index 1% high and 3% (34 cases); dielectric constant κ 3% low and 37% (76 cases); Tauc gap 13% low and 23% (31 cases, and 1 with no value). Over amorphous materials of all sorts, they were 1% high and 2% for 50 bond lengths, and 1% high and 13% for 53 coordination numbers. No formation energy or thermal conductivity was compared. Those cases had ε∞ from VASP's finite field at one k-point, so the index and κ with our DFT code's ε∞ haven't been compared with measurements.", "properties": {"density": {"bar": "met", "least_change_taken_as_resolved": "12%"}, "Young's modulus": {"bar": "missed, with an error in a change of 21% (23% among films), against a bar of 11% and 64% for predicting no change", "least_change_taken_as_resolved": "26%"}, "refractive index": {"bar": "missed, with an error in a change of 4.1% among films, against a bar of 3.5% and 19% for predicting no change", "least_change_taken_as_resolved": "7%"}, "dielectric constant κ": {"bar": "missed, with an error in a change of 37% (45% among films), against a bar of 15% and 90% for predicting no change", "least_change_taken_as_resolved": "57%"}, "mean bond length": {"bar": "missed, with an error in a change of 2.7% among films, against a bar of 2% and 22% for predicting no change", "least_change_taken_as_resolved": "4%"}, "mean coordination number": {"bar": "missed, with an error in a change of 13% (15% among films), against a bar of 10% and 69% for predicting no change", "least_change_taken_as_resolved": "17%"}}}, "atoms_in_the_cell": {"Ga": 11, "In": 7, "O": 55, "Zn": 28}, "density_g_per_cm3": 5.843, "youngs_modulus_gpa": 102.29, "mean_coordination": 4.543, "mean_bond_length_angstrom": 2.002, "formation_energy_ev_per_atom": -1.7, "static_dielectric_constant": 13.351, "refractive_index": 2.117, "bulk_modulus_gpa": 98.352, "shear_modulus_gpa": 38.552, "electronic_dielectric_constant": 4.23, "hse06_gap_between_levels_at_gamma_ev": 2.272, "failures": [], "structure_from_the_learned_potential": {"cubic_cell_side_angstrom": 10.719, "positions_angstrom": {"Ga": [[2.421, 8.552, 7.751], [7.556, 9.047, 6.468], [10.325, 9.051, 3.114], [6.521, 1.019, 4.62], [10.133, 10.617, 0.453], [7.79, 8.19, 1.15], [8.096, 5.103, 1.452], [10.409, 10.287, 5.85], [8.926, 2.611, 2.496], [6.064, 6.03, 6.751], [8.004, 6.171, 9.273]], "In": [[6.129, 10.436, 10.539], [5.094, 7.058, 2.038], [0.347, 5.344, 3.527], [2.614, 6.733, 0.001], [3.457, 2.708, 8.177], [5.034, 2.1, 1.338], [1.04, 1.4, 2.73]], "O": [[3.867, 2.959, 10.369], [5.223, 1.645, 7.897], [8.152, 2.556, 8.289], [9.632, 0.962, 1.913], [9.872, 5.749, 1.838], [10.644, 8.97, 1.285], [6.003, 0.494, 2.921], [4.27, 0.195, 0.979], [2.865, 0.69, 3.779], [9.201, 3.47, 0.752], [9.51, 6.068, 4.872], [1.553, 3.221, 1.469], [6.557, 6.84, 8.353], [4.36, 6.512, 6.161], [1.24, 10.073, 6.789], [5.99, 8.263, 0.53], [6.306, 10.228, 5.645], [5.665, 2.536, 5.173], [9.878, 0.46, 9.453], [0.703, 7.79, 3.913], [10.3, 3.549, 6.493], [8.473, 8.814, 3.056], [9.32, 8.818, 5.96], [7.173, 4.895, 10.445], [8.059, 9.975, 0.637], [7.525, 3.839, 2.7], [8.223, 1.506, 4.069], [0.784, 5.887, 10.256], [0.135, 10.564, 4.068], [5.153, 5.704, 3.64], [5.009, 4.472, 8.033], [2.752, 2.157, 6.145], [3.491, 7.221, 8.86], [4.258, 3.22, 2.846], [2.022, 5.987, 2.227], [4.211, 8.437, 3.546], [7.216, 9.774, 8.122], [6.794, 7.536, 5.647], [9.334, 5.678, 8.142], [1.325, 0.497, 0.785], [7.046, 4.629, 6.072], [9.575, 0.944, 6.668], [1.763, 9.264, 9.333], [8.697, 7.299, 10.519], [3.726, 9.404, 6.592], [6.708, 1.702, 0.252], [3.112, 8.315, 1.185], [4.677, 9.759, 9.261], [4.296, 5.603, 0.643], [1.924, 4.838, 4.78], [1.417, 1.972, 8.786], [7.29, 6.655, 2.232], [10.461, 3.055, 3.563], [1.304, 7.165, 7.135], [2.053, 4.449, 7.916]], "Zn": [[0.553, 5.74, 8.301], [9.558, 2.289, 5.224], [3.574, 5.601, 4.582], [8.0, 7.103, 4.085], [3.381, 5.737, 7.62], [4.87, 8.351, 5.36], [5.175, 4.56, 9.971], [2.895, 9.927, 0.024], [2.348, 7.857, 2.917], [0.205, 4.364, 0.691], [6.37, 3.033, 7.193], [5.221, 10.502, 7.517], [10.229, 2.398, 8.1], [3.114, 4.414, 1.881], [5.288, 7.935, 9.329], [7.885, 2.945, 10.124], [0.894, 0.089, 8.628], [2.019, 2.137, 10.64], [0.005, 7.376, 5.779], [8.307, 0.583, 8.254], [1.473, 3.648, 6.196], [6.198, 4.129, 4.081], [8.938, 4.944, 6.391], [4.229, 10.254, 2.814], [7.905, 10.718, 2.511], [3.785, 2.363, 4.512], [2.645, 0.162, 5.703], [10.465, 7.209, 0.553]]}}, "structure_relaxed_by_dft": {"cubic_cell_side_angstrom": 10.676, "positions_angstrom": {"Ga": [[2.405, 8.501, 7.717], [7.5, 8.95, 6.534], [10.282, 9.013, 3.116], [6.491, 1.007, 4.639], [10.06, 10.585, 0.448], [7.779, 8.18, 1.136], [8.056, 5.089, 1.419], [10.349, 10.214, 5.856], [8.878, 2.612, 2.482], [5.985, 5.953, 6.732], [7.974, 6.182, 9.206]], "In": [[6.111, 10.415, 10.43], [5.08, 7.066, 2.017], [0.35, 5.315, 3.511], [2.605, 6.752, 10.654], [3.462, 2.697, 8.166], [5.084, 2.123, 1.362], [1.033, 1.4, 2.727]], "O": [[3.897, 2.995, 10.357], [5.217, 1.632, 7.934], [8.102, 2.576, 8.21], [9.605, 0.966, 1.927], [9.828, 5.731, 1.831], [10.596, 8.935, 1.284], [5.974, 0.502, 2.924], [4.266, 0.253, 0.949], [2.837, 0.682, 3.761], [9.176, 3.463, 0.723], [9.462, 6.02, 4.827], [1.559, 3.2, 1.488], [6.544, 6.874, 8.271], [4.307, 6.478, 6.091], [1.23, 9.998, 6.801], [5.975, 8.274, 0.506], [6.295, 10.185, 5.693], [5.622, 2.521, 5.187], [9.844, 0.531, 9.402], [0.702, 7.749, 3.92], [10.272, 3.524, 6.514], [8.422, 8.791, 3.05], [9.269, 8.737, 6.009], [7.139, 4.902, 10.369], [8.047, 9.967, 0.617], [7.419, 3.791, 2.615], [8.179, 1.524, 4.065], [0.8, 5.855, 10.214], [0.134, 10.526, 4.083], [5.142, 5.701, 3.592], [5.019, 4.489, 7.957], [2.755, 2.106, 6.142], [3.491, 7.173, 8.796], [4.255, 3.222, 2.85], [2.028, 5.972, 2.231], [4.206, 8.426, 3.525], [7.175, 9.738, 8.188], [6.746, 7.487, 5.623], [9.301, 5.67, 8.083], [1.325, 0.473, 0.79], [7.017, 4.604, 5.99], [9.522, 0.931, 6.652], [1.712, 9.124, 9.341], [8.683, 7.3, 10.453], [3.704, 9.35, 6.553], [6.723, 1.695, 0.249], [3.122, 8.305, 1.191], [4.592, 9.727, 9.218], [4.289, 5.631, 0.621], [1.92, 4.769, 4.754], [1.477, 1.913, 8.777], [7.259, 6.643, 2.206], [10.405, 3.078, 3.559], [1.333, 7.071, 7.087], [2.053, 4.381, 7.913]], "Zn": [[0.544, 5.667, 8.272], [9.525, 2.286, 5.219], [3.545, 5.576, 4.499], [7.938, 7.069, 4.071], [3.274, 5.737, 7.506], [4.861, 8.305, 5.329], [5.156, 4.588, 9.904], [2.883, 9.905, 0.024], [2.347, 7.837, 2.922], [0.223, 4.341, 0.682], [6.353, 3.011, 7.15], [5.159, 10.468, 7.473], [10.229, 2.35, 8.102], [3.13, 4.404, 1.837], [5.254, 7.906, 9.287], [7.858, 2.956, 10.046], [0.914, 0.047, 8.648], [2.075, 2.104, 10.634], [10.659, 7.301, 5.778], [8.248, 0.608, 8.207], [1.472, 3.591, 6.172], [6.167, 4.116, 4.063], [8.893, 4.898, 6.351], [4.197, 10.224, 2.767], [7.861, 0.006, 2.508], [3.755, 2.356, 4.496], [2.613, 0.135, 5.67], [10.441, 7.179, 0.547]]}}, "run_times": ["r²SCAN response to a field in our DFT code, 4 runs (101 atoms): 27 to 34 s each on one H100."]}